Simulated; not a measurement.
{"formula": "Nb11W5", "space_group": "Pm-3m", "property": "plasma frequency and Fermi velocity", "method": {"name": "r²SCAN", "program": "The DFT code and BoltzTraP2 26.3.1", "known_error": "In our tests on 28 metals, its plasma frequencies missed the measured ones by 13% in the median and were mostly too high, most of all in the magnets Fe and FeSn, at 1.7 and 2.6 times the measured."}, "notes": ["BoltzTraP2 interpolated the bands from 489 irreducible k-points. The sums over the Fermi surface are at 300 K, without spin–orbit coupling. The plasma frequency is Drude's, unscreened. All electrons are taken to have one mean free path λ, which isn't calculated. Correlations that make electrons heavier are left out."], "structure": {"cell": {"a": 6.508}, "sites": [["Nb", "3c", 0, 0.5, 0.5], ["Nb", "8g", 0.2483, 0.2483, 0.2483], ["W", "1a", 0, 0, 0], ["W", "1b", 0.5, 0.5, 0.5], ["W", "3d", 0.5, 0, 0]], "relaxed_in": "r²SCAN", "starting_structure": "a calculated one from the Open Quantum Materials Database"}, "values": {"plasma_frequency_eV": 7.6, "rms_fermi_velocity_1e5_m_per_s": 6.15, "resistivity_times_mean_free_path_1e-16_ohm_m2": 5.75}, "ground_state": {"method": "r²SCAN", "program": "dft", "energy_above_hull_meV_per_atom": 18, "magnetic_order": "none"}, "notes_on_the_results": {"notes": ["On their own k-mesh, these sums have 1.01 states per eV and atom at the Fermi level."]}, "run_times": {"this_property": ["r²SCAN single point with band energies (16 atoms, 256 k-points, bands at 19 k-points): 17 s on 4 vCPUs (AMD EPYC).", "r²SCAN single point with band energies, 8 runs (16 atoms, 256 k-points): from 10 s (bands at 40 k-points) to 43 s (bands at 320 k-points) on 16 vCPUs, summing to 3.6 min.", "BoltzTraP2, band interpolation and Boltzmann transport, 5 runs (16 atoms, 16 bands): from 9 s (40 irreducible k-points) to 14 s (489 irreducible k-points) on 4 vCPUs (Intel Xeon), summing to 56 s.", "Together these used 63 vCPU-minutes."]}}